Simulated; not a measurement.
{"formula": "Ba3Au2", "space_group": "R-3", "property": "orbital make-up of the electronic states", "method": {"name": "r²SCAN, with Löwdin's projections of the states", "program": "our DFT code", "known_error": "In our tests on 61 crystals, our DFT code and VASP agreed within 0.05 eV on a centre and 1 point on a share nine times in ten, but another choice of orbitals often changes a share by 10 to 60% of itself, and typically moves a centre by 0.1 eV, or by 0.3 for an early metal's d and 0.7 for a metal's p."}, "notes": ["Our DFT code projects the states on free atoms' orbitals, made orthogonal by Löwdin's method, and our own script averages over energy, so counts and shares are approximate.", "The values leave out spin–orbit coupling."], "caution": "Some of these results are doubtful; see the notes after them.", "values": {"filled_shells": null, "shares_at_the_fermi_level_percent": null}, "structure": {"cell": {"a": 10.064, "c": 19.551}, "sites": [["Ba", "3a", 0, 0, 0], ["Ba", "6c", 0, 0, 0.1972], ["Ba", "18f", 0.0059, 0.2634, 0.5918], ["Au", "18f", 0.0217, 0.6168, 0.5715]], "relaxed_in": "r²SCAN", "starting_structure": "a calculated one from the Materials Project"}, "ground_state": {"method": "r²SCAN", "program": "our DFT code", "energy_above_hull_meV_per_atom": 0, "magnetic_order": "ferromagnetic", "kind_of_order_is_decided_in_this_method": false}, "notes_on_the_results": {"notes": ["A run for this analysis departs from the ground state's: a moment differs by 0.16 μB. So one of the two isn't converged, or they are in different states. For that reason its figures, which follow, don't count as the crystal's values. Filled states per atom, of the shells that this analysis covers, with their centre, and in brackets their mean energies around the 10% and the 90% mark: Ba 5p, 6.0 electrons at −14.53 eV (−14.85 to −14.25); Au 5d, 9.8 electrons at −4.71 eV (−4.95 to −4.48). Energies are from the Fermi level, and states are counted down to −12 eV, or −17 for Ba 5p. A shell may have gaps between its marks, and a little weight in a distant band can pull either one far out.", "A run for this analysis departs from the ground state's: a moment differs by 0.16 μB. So one of the two isn't converged, or they are in different states. For that reason its figures, which follow, don't count as the crystal's values. States at the Fermi level, per eV and per atom of each element: Ba 5d 1.038 and Au 5d 0.039. So the states there are 74% Ba 5d, 2% Au 5d and 24% in other orbitals. The d shell of Ba is wide enough to take in part of its neighbours' states, so its share can be too high. All the states, of both spins, per eV and atom: 0.836 at the Fermi level. Below it they average 0.742 over 0.3 eV and 0.534 over 1.5 eV, and above it 1.194 and 1.305. Within 1.5 eV of the Fermi level, and averaged over about 0.1 eV, that density is highest (1.56) at +1.00 eV. Unaveraged, it is under 0.002, as in a gap or a very light band, from about −3.34 to −1.39 eV.", "The remaining notes are on the crystal's structure and ground state.", "The magnetic order is undecided, since the lowest states are too close to rank with confidence. DFT often gives a metal weak moments that the real one lacks, so this one's may not be real.", "The moments vanish in a run with spin–orbit coupling, so the magnetic order that is given may exist only without it."]}, "run_times": {"this_property": ["Our DFT code, r²SCAN single point with density of states, 4 runs (15 atoms, 9×9×9 k-mesh for the density of states, spin-polarised): from 3.4 min (5×5×5 k-mesh) to 6.4 min (7×7×7 k-mesh) on 16 vCPUs (AMD EPYC), summing to 19 min.", "Of these, the runs added for the analysis of the shells (methods run: r²SCAN) used 2.5 vCPU-hours.", "Of these, the runs added for the analysis of the Fermi level (methods run: r²SCAN) used 2.7 vCPU-hours.", "A calculation may also rest on runs that weren't added for it."]}}